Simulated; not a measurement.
{"title": "HF breaking the last Si–O back bond of (*O)SiF₃, on amorphous SiO₂ with 1.4 free OH per nm² (after 2 HF), at site 1", "sort": "cleavage of the last back bond", "process": "chemical etching, by neutral molecules or atoms in a vacuum, with no ions, light or solvent", "equation": "(*O)SiF₃ + HF(g) → *OH + SiF₄(g)", "notation": "A star marks an atom that is bound to the rest of the solid, a dot a dangling bond, and (g) one molecule or atom in the gas.", "surface": "amorphous SiO₂ with 1.4 free OH per nm². On the reacting Si atom, F took the place of OH. The surface had already been through (*O)₃SiF + HF(g) → (*O)₂SiF₂ + *OH. Then came (*O)₂SiF₂ + HF(g) → (*O)SiF₃ + *OH. Each earlier step gave the lowest such product that a search found, whatever its barrier. The values are those of this slab's site 1 alone, and a glass's other sites can differ widely, even with the same formula.", "molecules": ["HF, hydrogen fluoride"], "series": [{"series": "A molecule breaks one of a surface atom's bonds (the proton's relay: none; the surface: amorphous SiO₂ with 1.4 free OH per nm²; the site: 1; the bond: to *O (a back bond); the atom's end groups: F₃; the atom's bonds to the solid: 1; the earlier steps: 2 × HF)", "what_changes": "the etchant", "here": "HF"}, {"series": "A molecule breaks one of a surface atom's bonds (the etchant: HF; the surface: amorphous SiO₂ with 1.4 free OH per nm²; the site: 1; the bond: to *O (a back bond); the atom's end groups: F₃; the atom's bonds to the solid: 1; the earlier steps: 2 × HF)", "what_changes": "the proton's relay", "here": "none"}, {"series": "A molecule breaks one of a surface atom's bonds (the etchant: HF; the proton's relay: none; the atom's end groups: F₃; the atom's bonds to the solid: 1; the earlier steps: 2 × HF; the kind of bond: one to the solid)", "what_changes": "the surface and its site", "here": "amorphous SiO₂ with 1.4 free OH per nm²; site 1; (*O)SiF₃; bond to *O (a back bond)"}, {"series": "A molecule breaks one of a surface atom's bonds (the etchant: HF; the proton's relay: none; the surface: amorphous SiO₂ with 1.4 free OH per nm²; the site: 1; the atom's end groups at first: F; the kind of bond: one to the solid; the earlier steps' gas: HF)", "what_changes": "the number of earlier steps on that atom", "here": "2, (*O)SiF₃, bond to *O (a back bond)"}], "method": {"slab": "The slab was cut from a glass that the learned potential PET-MAD-S 1.6 quenched from the melt, and that r²SCAN+rVV10 relaxed to zero stress. Its lower part is held, and the cut bonds there are capped with H or OH. That potential chose which silanols to condense, and annealed the top, and r²SCAN+rVV10 then chose among several forms. For this record DFT relaxed all but the 34 held atoms of the slab's 98 (Si₂₉H₉O₅₇F₃), in a periodic cell of 12.05 by 12.04 Å at 91° (1.45 nm²) that is 25 Å high. The cell's sides and the held atoms' places were set beforehand, with our DFT code, another plane-wave PAW code.", "dft": "Plane-wave PAW DFT in VASP 6.6.1, with a cutoff of 500 eV, the Γ point alone, Gaussian smearing of 0.01 eV and a dipole correction. Each gas is one molecule in a box, at the same cutoff. The PAW datasets are VASP's F_GW_new, H_GW, O_GW_new and Si, whose projectors are applied in real space on slabs. Structures were converged on r²SCAN+rVV10's own forces, to 0.03 eV/Å unless a doubt says otherwise, by our optimiser, in which a learned potential only chooses the next point. A few later relaxations took BFGS steps instead. Each energy is then a single point from a fresh start, with its total moment held at a whole number. Where a closed shell on a slab had orbitals that polarise easily, or a narrow gap, a start with opposed moments was tried too, and a triplet if that won, if the gap was narrow or, in r²SCAN+rVV10, if one atom had filled and empty levels close together. A molecule with a small gap was tried at other total moments. Other methods began from r²SCAN+rVV10's moments, and on a slab kept an open shell's total. The lowest state is given, and that search can miss a lower one. The values in HSE06-D3(BJ), rev-vdW-DF2 and RPBE are such single points on r²SCAN+rVV10's structures, and not those methods' own minima or saddles. RPBE has no dispersion term, so can put a state that dispersion binds, as it does a large adsorbed molecule, far too high. Short launches in RPBE start each run, seed its spins, and print the charges of r²SCAN+rVV10's orbitals, which they then hold still. Their energies and forces, of which VASP can warn, aren't used. HSE06's exact exchange is on VASP's coarser grid (PRECFOCK = Fast), which by an estimate puts about 1% of such cases off by 0.02 to 0.05 eV, or over 10% of a small value.", "search": "Paths were searched with the potential PET-MAD (PET-MAD-S 1.6, learned from r²SCAN without spin), with D3(BJ) added. From 1 choice of reacting atoms it relaxed 179 poses with the bonds half made, tried to climb from 26 of them to saddles, and drove the bonds from 16 other starts, and found 40 paths, repeats included. 2 of the lowest paths were then tried in DFT. The record gives one that runs downhill from the gas if there is one, and otherwise the lowest, preferring those without side reactions. Each saddle has a negative curvature in DFT, and was followed down on both sides. A lower path, or another reaction altogether, may exist. Any barrier between the gas and the path's start wasn't searched for in DFT. Beside those counts, a second search from 39 new starts, with another learned potential, offered DFT one further path. The path that is given came from it. The lowest product was also sought by a second search, from new starts. DFT also relaxed 2 adsorbed forms that an earlier search had met on this surface, for this step or another, or that were built from a like step's. That gave the adsorbed complex.", "clusters": "A value “on a cluster” is the slab's in HSE06-D3(BJ), plus the named method's less HSE06-D3(BJ)'s on H4F4OSi2, which is cut from each structure around the reacting atoms, with H on its 3 cut bonds. A gas is its own cluster. Those runs are PySCF's, all-electron and scalar-relativistic (X2C), with density fitting and no counterpoise correction. The functionals are in x2c-TZVPPall with added diffuse functions, and the VV10 and rVV10 terms are evaluated on densities that were converged without them. CCSD(T) is on restricted Hartree–Fock orbitals in x2c-TZVPPall, with a frozen core, and without the empty natural orbitals that MP2 and HSE06 hardly fill. MP2 adds those orbitals and the step to x2c-QZVPPall with diffuse functions, without extrapolating. Whatever the cluster leaves out, such as most of a molecule's binding by dispersion, stays the hybrid's. In six steps of deposition, ωB97M-V's values on a cluster lay a mean 0.07 eV (6%) from its values on the whole slab in our DFT code, mostly binding more, and 0.19 eV (25%) for one adsorption.", "zero_point_terms": "They are harmonic, from the vibrations of 8 atoms at and around the reacting bonds, with all the others held. DFT's are from central differences of 0.03 Å, which soften the turning of an X–H, so that a free H₂'s or HF's reads up to about 200i cm⁻¹. "}, "known_errors": ["Where 17 saddles from the same search were set against experiments, mostly for small molecules on silicon and metals, r²SCAN+rVV10's energy from the gas was off by 0.38 eV on average (70% of their mean size), and too low in 16. Against seven measured activation energies of eliminations from silanes, halodisilanes and germanes in the gas, r²SCAN+rVV10 with zero-point terms was off by 0.18 eV on average (8%), and missed our mark on the changes between like reactions (0.28 eV off, or about 100% of their mean size). On those molecules ωB97M-V (7%) and CCSD(T) (5%) met our marks. The highest step of one atom's removal didn't predict the measured activation energies of eight whole etches of Si and SiO₂, and missed our mark. Three of those, all by halogens or their atoms, had a stage for which no path to a stable product was found, and the other five were off by 0.8 eV on average (about 80%). These checks, and any counts of repeated searches, are from calculations in our DFT code, another code. The quickest 26 of 28 steps that were searched afresh in both codes had the same sort of outcome, though in one a search found only a part of the path. Their r²SCAN+rVV10 barriers and other energies differed by a mean 0.018 eV (under 2%), and by at most 0.05 eV but for two reaction energies (0.13 and 0.28 eV), whose searches probably found different products. The other 2 weren't compared.", "In a random 44 steps with a whole barrier, a harder search from another seed moved that by a mean 0.04 eV (3%), and lowered no highest saddle by over 0.05 eV, but in two it found only a barrier 0.3 or 0.5 eV (5 or 48%) higher. Of eight with a partial or stray path, it lowered one by 1.05 eV (75% of those barriers' mean). Of 11 with no barrier, it gave a saddle in one. ", "Energies are electronic ones, extrapolated to no smearing, with no zero-point, thermal or entropy terms and no spin–orbit coupling. They hold for this slab and coverage, and the slab's size wasn't varied for this case.", "A surface that earlier steps prepared may not be in its lowest form. "], "doubts": ["This is one patch of 1.5 nm² of one glass, whose sites differ from each other and from other patches'. It has strained small rings, and hollows about 5 Å deep. Its two silanols are a vicinal pair, with no hydrogen bond. One top Si is strongly flattened, and may be unusually reactive."], "reacting_bonds": {"mechanism_searched": "The reacting Si atom gains F, and the O atom from which it parts gains H.", "site_and_mechanism": "directly", "bonds_to_form": ["Si79–F99", "O70–H100"], "bonds_to_break": ["F99–H100", "Si79–O70"]}, "outcome": "One saddle was found on the path.", "values": [{"quantity": "barrier", "definition": "The energy of the saddle less that of the adsorbed complex. The path itself starts 0.30 eV above the latter, and no barrier between those two was calculated.", "eV": {"r²SCAN+rVV10": 1.11, "CCSD(T) on a cluster": null, "HSE06-D3(BJ)": 1.14, "rev-vdW-DF2": 1.06, "RPBE": 1.07, "ωB97M-V on a cluster": null}, "agreement": "The slab's 3 methods with dispersion span 0.08 eV, or 7% of r²SCAN+rVV10's value.", "zero_point_term_to_add_eV": {"r²SCAN+rVV10": -0.06}}, {"quantity": "saddle's energy from the gas", "definition": "The energy of the saddle less that of the reactants apart. It's negative where the saddle lies below the gas's level.", "eV": {"r²SCAN+rVV10": 0.54, "CCSD(T) on a cluster": 0.83, "HSE06-D3(BJ)": 0.69, "rev-vdW-DF2": 0.58, "RPBE": 0.95, "ωB97M-V on a cluster": 0.7}, "agreement": "The slab's 3 methods with dispersion agree on the sign, and span 0.15 eV, or 28% of r²SCAN+rVV10's value. RPBE, without dispersion, has the same sign as r²SCAN+rVV10.", "zero_point_term_to_add_eV": {"r²SCAN+rVV10": 0.01}}, {"quantity": "reverse barrier", "definition": "The energy of the saddle less that of the path's end.", "eV": {"r²SCAN+rVV10": 1.08, "CCSD(T) on a cluster": 1.26, "HSE06-D3(BJ)": 1.1, "rev-vdW-DF2": 0.99, "RPBE": 1.1, "ωB97M-V on a cluster": 1.15}, "agreement": "The slab's 3 methods with dispersion span 0.11 eV, or 10% of r²SCAN+rVV10's value.", "zero_point_term_to_add_eV": {"r²SCAN+rVV10": -0.08}}, {"quantity": "adsorption energy", "definition": "The energy of the adsorbed complex less that of the reactants apart. It's negative where the gas binds, before it reacts. Only places near the reacting sites were searched.", "eV": {"r²SCAN+rVV10": -0.56, "CCSD(T) on a cluster": null, "HSE06-D3(BJ)": -0.45, "rev-vdW-DF2": -0.48, "RPBE": -0.12, "ωB97M-V on a cluster": null}, "agreement": "The slab's 3 methods with dispersion agree on the sign, and span 0.11 eV, or 20% of r²SCAN+rVV10's value. RPBE, without dispersion, has the same sign as r²SCAN+rVV10.", "zero_point_term_to_add_eV": {"r²SCAN+rVV10": 0.07}}, {"quantity": "reaction energy", "definition": "The energy of the products apart less that of the reactants apart. It's negative where the step releases energy. The surface after was relaxed from this path's end, and may not be in its lowest form.", "eV": {"r²SCAN+rVV10": 0.05, "CCSD(T) on a cluster": 0.1, "HSE06-D3(BJ)": 0.12, "rev-vdW-DF2": 0.04, "RPBE": -0.33, "ωB97M-V on a cluster": 0.1}, "agreement": "The slab's 3 methods with dispersion agree on the sign, and span 0.08 eV. RPBE, without dispersion, has the opposite sign to r²SCAN+rVV10.", "zero_point_term_to_add_eV": {"r²SCAN+rVV10": 0.06}}, {"quantity": "reaction energy before anything leaves", "definition": "The energy of the path's end less that of the reactants apart.", "eV": {"r²SCAN+rVV10": -0.54, "CCSD(T) on a cluster": -0.42, "HSE06-D3(BJ)": -0.41, "rev-vdW-DF2": -0.41, "RPBE": -0.15, "ωB97M-V on a cluster": -0.44}, "agreement": "The slab's 3 methods with dispersion agree on the sign, and span 0.13 eV, or 24% of r²SCAN+rVV10's value. RPBE, without dispersion, has the same sign as r²SCAN+rVV10.", "zero_point_term_to_add_eV": {"r²SCAN+rVV10": 0.09}}, {"quantity": "desorption energy of what leaves", "definition": "The energy of the products apart less that of the path's end. It includes the surface's relaxation afterwards, and no barrier to it was searched for.", "eV": {"r²SCAN+rVV10": 0.58, "CCSD(T) on a cluster": 0.52, "HSE06-D3(BJ)": 0.52, "rev-vdW-DF2": 0.45, "RPBE": -0.18, "ωB97M-V on a cluster": 0.54}, "agreement": "The slab's 3 methods with dispersion agree on the sign, and span 0.13 eV, or 22% of r²SCAN+rVV10's value. RPBE, without dispersion, has the opposite sign to r²SCAN+rVV10.", "zero_point_term_to_add_eV": {"r²SCAN+rVV10": -0.03}}], "rate_constants": {"about": "log₁₀ of rates in s⁻¹ over one saddle at one site, by harmonic transition-state theory. Each takes its method's energies, and r²SCAN+rVV10's quantum vibrations of the atoms that the zero-point terms cover, with those under 50 cm⁻¹ raised to that. The spread is that of the methods with dispersion. It isn't the whole error, since tunnelling, other paths, anharmonic motion and the other atoms' entropy are left out. None is given where a barrier is too low for the theory, or from a molecule that the method binds by under 3kT. They haven't been checked against measurements, and aren't rates of growth or etching.", "tables": [{"of": "From the gas over the saddle. It's for a free site and an ideal gas at 1 Torr, and holds while adsorbed molecules mostly desorb again. None is given where they would mostly fill the site.", "rates": [{"celsius": 25, "log10_per_second": {"r²SCAN+rVV10": -6.4, "CCSD(T) on a cluster": -11.4, "HSE06-D3(BJ)": -8.9, "rev-vdW-DF2": -7.1, "RPBE": -13.3, "ωB97M-V on a cluster": -9.1}, "spread_in_decades": 5.0}, {"celsius": 250, "log10_per_second": {"r²SCAN+rVV10": -2.7, "CCSD(T) on a cluster": -5.5, "HSE06-D3(BJ)": -4.1, "rev-vdW-DF2": -3.1, "RPBE": -6.6, "ωB97M-V on a cluster": -4.2}, "spread_in_decades": 2.8}, {"celsius": 600, "log10_per_second": {"r²SCAN+rVV10": -0.6, "CCSD(T) on a cluster": -2.3, "HSE06-D3(BJ)": -1.5, "rev-vdW-DF2": -0.8, "RPBE": -3.0, "ωB97M-V on a cluster": -1.5}, "spread_in_decades": 1.7}]}, {"of": "From the adsorbed complex over the saddle. The molecule can desorb instead, so this doesn't rank gases by how readily they react.", "rates": [{"celsius": 25, "log10_per_second": {"r²SCAN+rVV10": -5.5, "HSE06-D3(BJ)": -6.1, "rev-vdW-DF2": -4.7, "RPBE": null}, "spread_in_decades": 1.4}, {"celsius": 250, "log10_per_second": {"r²SCAN+rVV10": 2.0, "HSE06-D3(BJ)": 1.6, "rev-vdW-DF2": 2.4, "RPBE": null}, "spread_in_decades": 0.8}, {"celsius": 600, "log10_per_second": {"r²SCAN+rVV10": 5.9, "HSE06-D3(BJ)": 5.7, "rev-vdW-DF2": 6.2, "RPBE": null}, "spread_in_decades": 0.5}]}, {"of": "Backwards from the path's end over the saddle. The molecule can desorb instead, so this doesn't rank gases by how readily they react.", "rates": [{"celsius": 25, "log10_per_second": {"r²SCAN+rVV10": -4.9, "CCSD(T) on a cluster": -7.8, "HSE06-D3(BJ)": -5.2, "rev-vdW-DF2": -3.4, "RPBE": null, "ωB97M-V on a cluster": -6.0}, "spread_in_decades": 4.4}, {"celsius": 250, "log10_per_second": {"r²SCAN+rVV10": 2.3, "CCSD(T) on a cluster": 0.6, "HSE06-D3(BJ)": 2.1, "rev-vdW-DF2": 3.1, "RPBE": null, "ωB97M-V on a cluster": 1.6}, "spread_in_decades": 2.5}, {"celsius": 600, "log10_per_second": {"r²SCAN+rVV10": 6.1, "CCSD(T) on a cluster": 5.0, "HSE06-D3(BJ)": 6.0, "rev-vdW-DF2": 6.5, "RPBE": null, "ωB97M-V on a cluster": 5.7}, "spread_in_decades": 1.5}]}]}, "notes": ["A separate search over sites and conformers found no product of this equation alone that lies more than 0.05 eV below this path's.", "CCSD(T) on a cluster gave no energy for the adsorbed complex. That calculation wasn't run.", "ωB97M-V on a cluster gave no energy for the adsorbed complex. That calculation wasn't run."], "states": {"about": "All of these are r²SCAN+rVV10's, unless a key names another method. An atom's number is its place in the cell, and a bonded neighbour is any atom within about 1.3 times the sum of the covalent radii, which at a saddle can be a mere contact. Energies count from the surface before the step, with any arriving gas far away. An imaginary wavenumber is from DFT's curvature along a direction that the optimiser's model gave, so its size is roughly a lower limit. Stiff vibrations are the harmonic ones above 1300 cm⁻¹, of the atoms around the reacting bonds alone. A slab's gap and edges are those of the whole thin slab at its k-points, surface states and underside included, so they aren't the material's own. Where a molecule has no bound empty level, its LUMO is a state of its box. The dipole is the whole cell's, and is positive where its positive end is on top. Bader's charges are from VASP's smooth valence density, in basins that critic2 found, and in tests lay up to 0.23 e from those of our DFT code (about 6% of Si's, and 10% of H's). ", "in_order": [{"state": "the surface before the step", "is": "a minimum", "lengths_Å": {"Si79–O70": 1.59}, "bonded_neighbours_Å": {"O70": "Si79 1.59, Si72 1.63", "Si79": "F97 1.56, F94 1.57, F95 1.58, O70 1.59"}, "bader_charges_e": {"O70": -1.61, "Si79": 3.28}, "gap_eV": {"r²SCAN+rVV10": 5.65, "HSE06-D3(BJ)": 6.79}, "band_edges_from_the_vacuum_eV": {"r²SCAN+rVV10": {"highest_filled": -7.97, "lowest_empty": -2.32}, "HSE06-D3(BJ)": {"highest_filled": -8.91, "lowest_empty": -2.13}}, "dipole_e_Å": -0.83, "angles_deg": {"Si79–O70–Si72": 144}}, {"state": "the arriving gas", "is": "a molecule of HF", "lengths_Å": {"F99–H100": 0.92}, "stiff_vibrations_per_cm": [4055], "bonded_neighbours_Å": {"F99": "H100 0.92", "H100": "F99 0.92"}, "bader_charges_e": {"F99": -0.77, "H100": 0.77}, "homo_lumo_gap_eV": {"r²SCAN+rVV10": 9.72, "HSE06-D3(BJ)": 10.73}}, {"state": "the adsorbed complex", "is": "a minimum off the path, the lowest that was found with the gas whole, which may lie at another site", "energy_eV": -0.56, "lengths_Å": {"F99–H100": 0.95, "H100–O78": 1.93, "F99–H98": 1.94}, "stiff_vibrations_per_cm": [3582], "bonded_neighbours_Å": {"O78": "Si74 1.63, Si71 1.72", "H98": "O68 0.97", "F99": "H100 0.95", "H100": "F99 0.95"}, "bader_charges_e": {"O78": -1.61, "H98": 0.68, "F99": -0.84, "H100": 0.81, "sum over the atoms from the gas": -0.03}, "gap_eV": {"r²SCAN+rVV10": 5.94, "HSE06-D3(BJ)": 7.07}, "dipole_e_Å": -0.81}, {"state": "the path's start", "is": "a minimum", "energy_eV": -0.26, "lengths_Å": {"Si79–F99": 3.37, "O70–H100": 2.62, "F99–H100": 0.93, "Si79–O70": 1.59}}, {"state": "the saddle", "is": "a saddle", "energy_eV": 0.54, "lengths_Å": {"Si79–F99": 1.87, "O70–H100": 1.18, "F99–H100": 1.19, "Si79–O70": 1.73}, "angles_deg": {"H100–F99–Si79": 76, "O70–Si79–F99": 73, "F99–H100–O70": 129, "Si79–O70–H100": 82}, "imaginary_wavenumber_per_cm": 744, "stiff_vibrations_per_cm": [1980], "bonded_neighbours_Å": {"O70": "H100 1.18, Si72 1.67, Si79 1.73", "Si79": "F97 1.57, F95 1.59, F94 1.61, F99 1.87, O70 1.73", "F99": "H100 1.19, Si79 1.87", "H100": "O70 1.18, F99 1.19"}, "bader_charges_e": {"O70": -1.56, "Si79": 3.3, "F99": -0.78, "H100": 0.7}, "gap_eV": {"r²SCAN+rVV10": 5.7, "HSE06-D3(BJ)": 6.83}, "dipole_e_Å": -0.89}, {"state": "the path's end", "is": "a minimum", "energy_eV": -0.54, "lengths_Å": {"Si79–F99": 1.56, "O70–H100": 0.96, "F99–H100": 2.81, "Si79–O70": 2.92}, "stiff_vibrations_per_cm": [3834], "bonded_neighbours_Å": {"O70": "H100 0.96, Si72 1.63", "Si79": "F97 1.56, F99 1.56, F94 1.56, F95 1.57", "F99": "Si79 1.56", "H100": "O70 0.96"}, "bader_charges_e": {"O70": -1.45, "Si79": 3.3, "F99": -0.83, "H100": 0.66}, "gap_eV": {"r²SCAN+rVV10": 5.68, "HSE06-D3(BJ)": 6.81}, "dipole_e_Å": -0.52}, {"state": "the surface after the step", "is": "a minimum", "lengths_Å": {"O70–H100": 0.96}, "stiff_vibrations_per_cm": [3860], "bonded_neighbours_Å": {"O70": "H100 0.96, Si72 1.62", "H100": "O70 0.96"}, "bader_charges_e": {"O70": -1.5, "H100": 0.71}, "gap_eV": {"r²SCAN+rVV10": 5.66, "HSE06-D3(BJ)": 6.78}, "band_edges_from_the_vacuum_eV": {"r²SCAN+rVV10": {"highest_filled": -7.47, "lowest_empty": -1.81}, "HSE06-D3(BJ)": {"highest_filled": -8.42, "lowest_empty": -1.63}}, "dipole_e_Å": -0.43}, {"state": "the leaving gas", "is": "a molecule of SiF₄", "lengths_Å": {"Si79–F99": 1.56}, "bonded_neighbours_Å": {"Si79": "F97 1.56, F95 1.56, F94 1.56, F99 1.56", "F99": "Si79 1.56"}, "bader_charges_e": {"Si79": 3.3, "F99": -0.82}, "homo_lumo_gap_eV": {"r²SCAN+rVV10": 10.5, "HSE06-D3(BJ)": 11.51}}]}, "structures": {"about": "Positions in Å of the reacting groups and the atoms that hold them, with the vacuum along +z. The minima and saddles are r²SCAN+rVV10's. The slab is periodic in its plane, so two bonded atoms may be printed a cell apart.", "the path's start": "O70 7.31 6.62 15.58; Si72 6.86 5.52 14.47; Si79 8.44 7.70 15.87; F94 8.57 8.67 14.63; F95 9.87 7.08 16.06; F97 8.09 8.54 17.13; F99 8.65 4.73 17.44; H100 8.08 4.41 16.77", "the saddle": "O70 7.27 6.58 15.61; Si72 6.82 5.48 14.43; Si79 8.30 7.91 16.00; F94 8.70 8.22 14.47; F95 9.78 7.65 16.52; F97 7.64 9.28 16.38; F99 7.69 7.20 17.61; H100 7.18 6.51 16.79", "the path's end": "O70 7.03 6.67 15.51; Si72 6.73 5.49 14.42; Si79 8.97 8.78 16.10; F94 9.19 8.40 14.60; F95 10.01 9.89 16.49; F97 7.54 9.36 16.36; F99 9.24 7.56 17.04; H100 6.71 6.51 16.40"}, "run_times": ["search for the lowest product with the learned potential PET-MAD and D3(BJ), 3 runs (96 to 100 atoms): 369 to 460 s each on 16 vCPUs (AMD EPYC).", "relaxations with the learned potential PET-MAD and D3(BJ) (98 atoms): 526 s on 8 vCPUs (AMD EPYC).", "search for the step's paths with the learned potential PET-MAD and D3(BJ) (100 atoms): 2,357 s on 16 vCPUs (AMD EPYC).", "starts for a second search with the learned potential PET-MAD and D3(BJ) (100 atoms): 468 s on 8 vCPUs (AMD EPYC).", "searches for saddles and their ends with a learned potential, and not DFT (100 atoms): 34 s on one shared H100.", "single points on a second search's paths with the learned potential PET-MAD and D3(BJ) (100 atoms): 106 s on 4 vCPUs (Intel Xeon).", "first guesses at the step's saddles with the learned potential PET-MAD and D3(BJ) (100 atoms): 238 s on 16 vCPUs (Intel Xeon).", "relaxations with a learned potential, and not DFT (95 atoms): 26 s on one shared H100.", "checks of the proposed structures with the learned potential PET-MAD and D3(BJ) (100 atoms): 47 s on 8 vCPUs (AMD EPYC).", "single points of a molecule or a capped cluster in HSE06-D3(BJ), ωB97M-V, r²SCAN+rVV10, in a triple-zeta basis, in PySCF, 6 runs (2 to 11 atoms): 10 to 67 s each on 8 vCPUs (AMD EPYC, Intel Xeon).", "CCSD(T) of a molecule or a capped cluster in a triple-zeta basis, with MP2 in a quadruple-zeta one, in PySCF, 4 runs (2 to 9 atoms): 10 to 68 s each on 8 vCPUs (AMD EPYC, Intel Xeon).", "CCSD(T) of a molecule or a capped cluster in a triple-zeta basis, with MP2 in a quadruple-zeta one, in PySCF, 2 runs (11 atoms): 134 to 179 s each on 16 vCPUs (AMD EPYC, Intel Xeon)."]}